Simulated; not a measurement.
{"formula": "RbK2CrO4", "space_group": "Fmm2", "property": "effective masses", "method": {"name": "r²SCAN+U without spin–orbit coupling or phonons, as the bare bands' conductivity masses, averaged over each edge's carriers at 300 K", "program": "The DFT code and BoltzTraP2 26.3.1"}, "notes": ["A carrier's mass is the harmonic mean over directions.", "The distance to the next band is the least at one k-point, among the states within 0.1 eV of the edge.", "The moments are held in their order, which a real crystal may have lost at 300 K. Another order, even of nearly the same energy, can halve or double a heavy mass.", "These masses can depend strongly on the U, and with the same U two codes differed by a quarter in one of our tests. Real carriers in such a crystal may hop as small polarons, which are left out.", "The remaining notes are on the crystal's structure and ground state.", "r²SCAN+U can choose the wrong magnetic order, or give one to a crystal that really has none."], "caution": "Some of these results are doubtful; see the notes after them.", "structure": {"cell": {"a": 8.288, "b": 9.815, "c": 7.213}, "sites": [["Rb", "4a", 0, 0, 0], ["K", "8b", 0.25, 0.25, 0.1963], ["Cr", "4a", 0, 0, 0.5066], ["O", "8c", 0, 0.1515, 0.3885], ["O", "8d", 0.1674, 0, 0.6431]], "relaxed_in": "r²SCAN+U (U = 1 eV on Cr)", "starting_structure": "a calculated one from the Alexandria database"}, "values": {"electron_mass_mₑ": 6.2, "electron_masses_by_direction_mₑ": {"along b": 4.0, "along a": 5.1, "along c": 26}, "electron_density_of_states_mass_mₑ": 5.2, "effective_density_of_conduction_states_at_300_K_per_cm3": 3e+20, "distance_to_the_next_conduction_band_of_its_spin_eV": 0.87, "hole_mass_mₑ": 15, "hole_masses_by_direction_mₑ": {"along a": 8.1, "along c": 18, "along b": 44}, "hole_density_of_states_mass_mₑ": 13, "effective_density_of_valence_states_at_300_K_per_cm3": 1.2e+21, "distance_to_the_next_valence_band_of_its_spin_eV": 2.22}, "ground_state": {"method": "r²SCAN+U", "program": "dft", "energy_above_hull_meV_per_atom": 38, "magnetic_order": "antiferromagnetic", "kind_of_order_is_decided_in_this_method": false}, "notes_on_the_results": {"notes": ["The gap of these bands, 0.70 eV, is well under HSE06's, 2.48, but HSE06 can overstate the gaps of such compounds, so either may be the nearer.", "The magnetic cell is twice as large as the crystal's primitive cell. That folds the bands, so the next band can be the same one, brought from another wavevector.", "The remaining notes are on the crystal's structure and ground state.", "The magnetic order is undecided, since the lowest states are too close to rank with confidence.", "The gap depends on the order: in r²SCAN+U and on the same k-points, another state, with a net moment of 1.0 μB per formula unit, has a gap that is 0.14 eV narrower.", "In our tests on oxides of tetravalent or pentavalent Cr, so narrow a gap in r²SCAN with a U was typically a quarter of HSE06's. So it may be several times too narrow, though the only one that we could set against measurement was too wide."], "on_the_method": {"known_error": "We have no test on magnets or on bands as narrow as its electrons' and holes', whose masses depend strongly on the functional and the U, and whose real carriers often hop as small polarons."}}, "run_times": {"this_property": ["r²SCAN+U single point with band energies, 4 runs (16 atoms, 144 k-points, spin-polarised): from 17 s (bands at 42 k-points) to 2.5 min (bands at 320 k-points) on 16 vCPUs, summing to 5.5 min.", "BoltzTraP2, band interpolation and Boltzmann transport (16 atoms, 4 bands, 172 irreducible k-points): 3 s on 4 vCPUs (AMD EPYC).", "Together these used 88 vCPU-minutes."]}}